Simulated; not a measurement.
{"formula": "Sc5TiIn6", "space_group": "Immm", "property": "relaxed structure and formation energy", "method": {"name": "r²SCAN", "program": "dft", "known_error": "On alloys and other crystals with few anions or none in our tests, it missed measured formation enthalpies by 0.05 eV per atom and volumes by 1.5% on average. Its competing phases and elements may have used any of our builds. Put on one zero, their energies agreed within 0.13 meV per atom in nine of ten, but about one magnetic run in fifty ended in another state."}, "notes": ["A learned potential took the relaxation's first steps, and DFT finished it. No distortion of lower symmetry was looked for, except any that an order of spins or orbitals brings, so the crystal may be unstable against one.", "The hull is built from a list of measured and predicted phases of these elements, in the same method. Most of those were relaxed by a learned potential and then loosely by DFT, which in a few left the potential's cell as it was.", "In our tests the cohesive energies of 22 transition metals missed by 0.4 eV per atom on average, and a compound carries its elements' errors in proportion.", "The states at the Fermi level are averaged over about 0.1 eV.", "A label such as Sc1 counts that element's sites, in the structure's order.", "The formation energy is relative to hcp Sc (ferromagnetic in r²SCAN, unlike the real metal; the moments lower that metal by about 40 meV per Sc atom), ω-Ti (lower in r²SCAN than its usual form) and tetragonal In.", "Our list of phases has no other structure of this formula, so none was compared.", "r²SCAN can give a metal moments that are too large, or that the real one lacks, and can choose the wrong order."], "values": {"formation_energy_eV_per_atom": -0.511, "energy_above_hull_meV_per_atom": 0, "cohesive_energy_eV_per_atom": 3.78, "band_gap_eV": 0.0, "states_at_fermi_level_per_eV_per_atom": 0.48, "unenhanced_sommerfeld_coefficient_mJ_per_K2_per_mol_of_atoms": 1.14, "density_g_per_cm3": 6.11, "volume_Å3_per_atom": 21.77, "magnetic_order": "antiferromagnetic", "kind_of_order_is_decided_in_this_method": true, "net_moment_μB_per_formula_unit": 0.0, "dimensions_of_bonding": 3, "is_polar": false, "nearest_neighbours_Å": {"Sc–In": 3.07, "Sc–Ti": 3.09, "Ti–In": 3.11}, "neighbours": {"Sc1": "8 In at 3.12 Å and 4 Sc at 3.16 Å [cuboctahedron]", "Sc2": "8 In (2 at 3.07, 4 at 3.13 and 2 at 3.20 Å), 2 Ti at 3.09 Å and 2 Sc at 3.20 Å [cuboctahedron]", "Sc3": "8 In (2 at 3.12 and 6 at 3.13 Å) and 4 Sc (2 at 3.16 and 2 at 3.20 Å) [cuboctahedron]", "Ti": "4 Sc at 3.09 Å and 8 In (4 at 3.11 and 4 at 3.13 Å) [cuboctahedron]", "In1": "6 Sc (2 at 3.07, 2 at 3.12 and 2 at 3.13 Å), 2 Ti at 3.13 Å and 4 In at 3.14 Å [cuboctahedron]", "In2": "1 Ti at 3.11 Å, 7 Sc (2 at 3.12, 4 at 3.13 and 1 at 3.20 Å) and 4 In (2 at 3.14 and 2 at 3.17 Å) [cuboctahedron]"}, "lowest_mixture_of_other_formulas": [{"formula": "ScIn", "space_group": "P4/mmm", "share_of_atoms": 0.833, "formation_energy_eV_per_atom": -0.556, "structure_is_from": "the Materials Project"}, {"formula": "TiIn", "space_group": "P4/mmm", "share_of_atoms": 0.167, "formation_energy_eV_per_atom": -0.263, "structure_is_from": "the Materials Project"}], "energy_above_that_mixture_meV_per_atom": -4}, "structure": {"cell": {"a": 4.459, "b": 8.77, "c": 13.361}, "sites": [["Sc", "2a", 0, 0, 0], ["Sc", "4i", 0, 0, 0.3396], ["Sc", "4j", 0.5, 0, 0.1679], ["Ti", "2d", 0.5, 0, 0.5], ["In", "4h", 0, 0.2503, 0.5], ["In", "8l", 0, 0.2503, 0.1657]], "relaxed_in": "r²SCAN", "before_relaxation": {"source": "a calculated one from the Alexandria database", "space_group": "Immm", "cell": {"a": 4.49, "b": 8.729, "c": 13.431}, "sites": [["Sc", "2a", 0, 0, 0], ["Sc", "4i", 0, 0, 0.3395], ["Sc", "4j", 0.5, 0, 0.1678], ["Ti", "2d", 0.5, 0, 0.5], ["In", "4h", 0, 0.2496, 0.5], ["In", "8l", 0, 0.2505, 0.1656]]}}, "run_times": {"relaxation_and_ground_state": ["The learned potential PET-MAD, first guess at the structure, which DFT may not use (12 atoms): 19 s on 4 vCPUs (Intel Xeon).", "r²SCAN single point, 2 runs (12 atoms): 17 s (189 k-points, light settings) and 21 s (45 k-points, spin-polarised) on 4 vCPUs (AMD EPYC).", "r²SCAN single point, 9 runs (spin-polarised): from 8 s (12 atoms, 288 k-points, light settings) to 1.7 min (24 atoms, 160 k-points, light settings) on 16 vCPUs (AMD EPYC), summing to 4.8 min.", "r²SCAN relaxation, 2 runs (spin-polarised): 19 s (12 atoms, 144 k-points, 5 steps) and 54 s (24 atoms, 200 k-points, 4 steps) on 16 vCPUs (AMD EPYC).", "r²SCAN single point with band energies (24 atoms, 200 k-points, bands at 110 k-points, spin-polarised): 74 s on 16 vCPUs (AMD EPYC).", "Together these used 2.0 vCPU-hours."]}}